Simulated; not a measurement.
{"formula": "Ca2PbCdCl8", "space_group": "P2/m", "property": "refractive index and optical absorption", "method": {"name": "r²SCAN+rVV10 by independent particles, moved to HSE06's gap, without excitons, local fields, phonons or spin–orbit coupling", "program": "dft", "known_error": "In our tests on 54 crystals with direct gaps over 1.2 eV, it missed the refractive index measured below the gap by 3% on average, while Abbe numbers were about a quarter too high, and absorption near the edge was often only half the measured."}, "notes": ["If p, d or f levels of Pb form a band edge, spin–orbit coupling mixes them, which can brighten a weak or forbidden transition, though not one that parity forbids, and can shrink the spread between polarisations.", "The onsets share the error of HSE06's gap. In our tests on ten halides of Tl or Pb, HSE06 without spin–orbit coupling missed the measured gap by 0.3 eV on average, either way.", "In our tests on five halides of Tl or Pb, HSE06's gap with the coupling was 0.4 to 1.0 eV narrower than the measured one.", "Coordinates of k are in the reciprocal axes of the conventional cell.", "The remaining notes are on the crystal's structure and ground state.", "Without spin–orbit coupling, the gap in r²SCAN+rVV10 of a halide of Tl or Pb is typically about 10% too narrow.", "With spin–orbit coupling a gap in r²SCAN+rVV10 is usually too narrow, so it needn't be nearer the real one than the gap without."], "caution": "Some of these results are doubtful; see the notes after them.", "structure": {"cell": {"a": 6.174, "b": 8.303, "c": 6.455, "beta": 90.13}, "sites": [["Ca", "2i", 0, 0.2581, 0], ["Pb", "1g", 0.5, 0, 0.5], ["Cd", "1h", 0.5, 0.5, 0.5], ["Cl", "2m", 0.2338, 0, 0.8609], ["Cl", "2n", 0.2465, 0.5, 0.8363], ["Cl", "4o", 0.2574, 0.2706, 0.3446]], "relaxed_in": "r²SCAN+rVV10", "starting_structure": "a calculated one from the Alexandria database"}, "values": {"refractive_index_at_long_wavelengths": 1.82, "electronic_permittivity": 3.31, "refractive_index_at_589_nm": 1.86, "refractive_index_at_589_nm_by_polarisation": {"at 41° from a": 1.83, "at 41° from c": 1.85, "along b": 1.89}, "birefringence_at_long_wavelengths": 0.051, "birefringence_at_589_nm": 0.055, "abbe_number": 31, "onset_of_direct_absorption_at_1_per_μm_eV": 5.23, "onset_above_band_gap_eV": 0.26, "onset_of_direct_absorption_at_10_per_μm_eV": 5.38, "direct_absorption_at_589_nm_per_μm": 0, "efficiency_of_an_ideal_solar_cell_0.5_μm_thick_by_direct_absorption_percent": 0.0}, "ground_state": {"method": "r²SCAN+rVV10", "program": "dft", "energy_above_hull_meV_per_atom": 36, "magnetic_order": "none"}, "notes_on_the_results": {"notes": ["Every transition is moved up by 0.64 eV, which makes the least direct gap 5.20 eV, as in HSE06. The band gap in HSE06 is 4.97 eV, and without phonons nothing is absorbed between the two.", "The transition across r²SCAN+rVV10's least direct gap, at the zone-boundary point k = (0.5, 0, 0), is weak: its Kane energy 2|p|²/m is 0.51 eV, as a mean over polarisations. The first transition at that point whose mean Kane energy is 1 eV or more lies 0.59 eV higher.", "Some polarisation reaches 1 per μm at 5.21 eV, and at 5.36 eV all of them do, a spread of 0.15 eV. The first polarisation lies at 23° from a and the last along b, 90° apart.", "Up to 12 eV, the mean ε₂, smoothed by 0.1 eV, has peaks of 3.7 at 6.3 eV, 4.6 at 7.8 eV and 3.3 at 10.3 eV.", "Spin–orbit coupling, which is left out, narrows the least direct gap by 0.66 eV, and may move the onsets by as much."]}, "run_times": {"this_property": ["HSE06 single point with band energies (12 atoms, 3×3×3 k-mesh, bands at 9 k-points): 10 s on 16 vCPUs (AMD EPYC).", "r²SCAN+rVV10 single point with independent-particle optics (12 atoms, 60 k-points, 125 bands, k·p interpolation between the k-points): 81 s on 4 vCPUs (Intel Xeon).", "r²SCAN+rVV10 single point with independent-particle optics (12 atoms, 60 k-points, 1 k-point for the optics, 44 empty bands): 42 s on 4 vCPUs (Intel Xeon).", "Together these used 11 vCPU-minutes."]}}